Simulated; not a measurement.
{"formula": "SbS", "space_group": "P-3m1", "property": "vacancy", "of": {"defect": "S vacancy", "charge": 0}, "method": {"name": "r²SCAN+rVV10 supercell, relaxed in a fixed cell", "program": "dft", "known_error": "In 25 pure metals the vacancy's energy was 0.3 eV from the measured one on average and up to 1.1 eV off; no alloy or metallic compound was checked, and of magnetic compounds only two oxides, whose O vacancies were 0.3 and 0.9 eV too high."}, "notes": ["An element's sites are numbered in the order in which the structure lists them.", "The values leave out spin–orbit coupling."], "caution": "The crystal's structure or ground state is in some doubt; see the notes after the results.", "values": {"formation_energy_with_its_atom_put_in_its_element_eV": null, "element_as": null, "change_of_net_moment_muB": null}, "structure": {"cell": {"a": 3.955, "c": 22.839}, "sites": [["Sb", "2c", 0, 0, 0.1216], ["Sb", "2d", "1/3", "2/3", 0.2769], ["Sb", "2d", "1/3", "2/3", 0.5365], ["S", "2c", 0, 0, 0.3389], ["S", "2d", "1/3", "2/3", 0.0609], ["S", "2d", "1/3", "2/3", 0.8001]], "relaxed_in": "r²SCAN+rVV10", "starting_structure": "a guess, made by putting other elements into another crystal's structure, and relaxing or resizing it with learned potentials"}, "ground_state": {"method": "r²SCAN+rVV10", "program": "dft", "energy_above_hull_meV_per_atom": 79, "magnetic_order": "none"}, "notes_on_the_results": {"notes": ["Its energy isn't settled. The crystal itself has a lower form, into which the defect lets it relax. With the atom put back, the supercell of 84 atoms relaxes to 3 meV per atom under the crystal, or 0.27 eV in all. There S has moved furthest, by 0.35 Å, and to within 0.1 Å the space group is P1. In a metal, so small a gain may come from the sampling of k-points. In a supercell of 84 atoms that repeats every 10.5 Å, the calculation gave 0.73 eV for the vacancy on S3, against orthorhombic S₈ (space group Fddd). The vacancy is set against the supercell relaxed without it, which lies 0.27 eV under the undistorted crystal. A lone vacancy's energy in this crystal may be very different, so nothing here counts as a value. A learned potential (PET-OMat) gave DFT its first guess.", "The remaining notes are on the crystal's structure and ground state.", "The crystal's relaxation moved far from the starting structure.", "Another structure of this formula, one built by analogy with a form of AsS, in space group C2/c, made of separate Sb₄S₄ molecules, lies 52 meV per atom below the crystal.", "The ground state's bands, in r²SCAN+rVV10, touch or overlap only slightly, and that functional can close a real gap."]}, "run_times": {"this_property": ["The learned potential PET-OMat, relaxations of a supercell with a vacancy (83 atoms, 3 defect positions): 1.8 min on 16 vCPUs (AMD EPYC).", "r²SCAN+rVV10 relaxation in a fixed cell, 10 runs (12 k-points): from 4.5 min (83 atoms, 25 steps) to 15 min (83 atoms, 22 steps) on 16 vCPUs, summing to 69 min.", "r²SCAN+rVV10 single point, 7 runs: from 43 s (12 atoms, 672 k-points) to 12 min (84 atoms, 96 k-points) on 16 vCPUs, summing to 36 min.", "r²SCAN+rVV10 single point (12 atoms, 84 k-points): 24 s on 4 vCPUs (Intel Xeon).", "Together these used 29 vCPU-hours.", "Its runs, timed or not, include those on the perfect crystal, but not any shared ones behind its element's energy."]}}